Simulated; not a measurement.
{"material": "amorphous Hf₈₂Si₁₃Y₅ oxide", "nominal_atomic_percent": {"Hf": 27.56, "O": 66.39, "Si": 4.37, "Y": 1.68}, "how_its_cells_were_made": "The learned potential PET-MAD-S 1.6 cooled 6 melts of about 100 atoms (starting temperature 4100 to 4500 K) at 91 to 98 K/ps, with its pressure corrected to DFT's, to 45% of their starting temperature, and then to 300 K in a few ps. VASP, in r²SCAN+rVV10 without spin, then relaxed each glass's atoms and volume at 0 K. Springs kept the hot anions from pairing. So fast a quench leaves more disorder than a real glass has, and the composition may really crystallise or unmix.", "cell": "Number 3 of 6. One cell's values scatter about the glass's.", "atoms_in_the_cell": {"Hf": 27, "O": 67, "Si": 5, "Y": 2}, "structure": {"method": "A learned potential's quench, last relaxed in r²SCAN+rVV10 by our DFT code.", "cubic_cell_side_angstrom": 10.803, "positions_angstrom": {"Hf": [[0.92, 5.76, 6.34], [7.25, 8.73, 7.6], [6.16, 4.53, 1.82], [1.2, 8.96, 4.94], [5.44, 0.92, 6.44], [9.19, 9.93, 2.43], [1.76, 9.98, 1.2], [1.73, 7.49, 9.08], [6.97, 5.59, 9.8], [8.12, 2.32, 4.19], [10.34, 0.07, 8.99], [10.31, 4.3, 9.0], [4.51, 4.52, 7.01], [2.07, 2.82, 7.73], [9.42, 7.05, 0.62], [6.5, 7.86, 1.77], [4.13, 9.82, 3.51], [0.95, 2.46, 0.49], [4.17, 8.05, 6.43], [9.81, 5.82, 4.01], [4.47, 8.8, 10.31], [9.32, 10.66, 5.9], [7.85, 1.9, 0.6], [4.31, 2.83, 4.09], [3.73, 6.0, 3.4], [3.38, 4.38, 10.43], [0.56, 2.83, 4.18]], "O": [[5.53, 9.66, 6.84], [8.92, 9.78, 7.82], [1.05, 1.17, 8.31], [4.15, 4.1, 2.4], [0.88, 4.81, 4.44], [7.26, 9.86, 1.14], [2.45, 2.45, 4.68], [9.69, 5.67, 6.07], [9.34, 1.37, 7.5], [0.48, 10.17, 6.36], [6.2, 4.75, 8.12], [8.18, 8.83, 5.65], [7.84, 6.48, 4.35], [5.52, 6.31, 2.65], [2.1, 9.56, 3.18], [0.71, 2.12, 2.38], [3.04, 6.23, 9.93], [9.08, 5.66, 10.02], [3.79, 3.56, 8.65], [5.81, 1.62, 0.74], [5.26, 2.88, 5.87], [1.41, 3.6, 9.52], [9.98, 1.56, 4.87], [0.8, 0.51, 0.02], [3.17, 2.33, 0.29], [0.49, 6.05, 8.35], [3.55, 0.43, 1.94], [1.93, 7.62, 6.69], [8.47, 3.72, 8.39], [3.09, 9.75, 5.57], [3.87, 7.74, 4.39], [6.49, 9.6, 9.36], [6.74, 1.64, 7.81], [0.73, 9.29, 8.93], [7.54, 6.13, 1.17], [1.64, 4.49, 1.0], [9.91, 2.73, 10.53], [0.61, 6.85, 0.04], [10.5, 5.97, 2.08], [7.5, 0.7, 5.3], [5.92, 7.4, 10.59], [8.56, 8.04, 2.34], [7.94, 3.25, 6.01], [2.5, 8.63, 0.04], [7.57, 6.92, 8.28], [10.69, 9.3, 1.41], [4.83, 0.74, 4.36], [9.38, 3.86, 3.68], [6.22, 7.36, 6.03], [3.58, 1.31, 7.23], [0.24, 3.67, 7.19], [7.5, 3.77, 0.45], [2.28, 6.69, 2.22], [8.53, 1.2, 2.34], [4.69, 8.89, 1.65], [10.12, 9.81, 4.12], [8.78, 8.57, 10.29], [3.54, 8.66, 8.47], [0.35, 7.22, 4.67], [6.48, 3.13, 3.26], [8.56, 0.38, 10.18], [6.32, 8.79, 3.72], [5.28, 4.8, 0.02], [4.26, 4.84, 4.89], [4.29, 6.41, 7.39], [2.49, 4.54, 6.71], [4.1, 10.79, 10.26]], "Si": [[7.72, 9.77, 10.4], [7.15, 7.9, 4.79], [4.25, 1.13, 0.59], [8.1, 2.44, 7.45], [1.17, 5.99, 1.33]], "Y": [[2.37, 10.38, 7.62], [7.66, 5.44, 6.57]]}}, "density": {"method": "The volume that VASP's r²SCAN+rVV10 gave after the learned potential's quench.", "known_error": "It was 4% from the measured density (root mean square) in 45 oxide glasses and dense films.", "g_per_cm3": 8.18}, "thermal_conductivity": {"method": "Calculated by the harmonic theory of Allen and Feldman, in r²SCAN+rVV10 without spin, by our plane-wave PAW DFT code. That relaxed the cell's atoms again at its volume, to 0.003 eV/Å, and found its force constants by perturbation theory, at 500 eV and Γ. They were interpolated to 4×4×4 wavevectors, with the long-ranged forces of the Born charges. A mode's diffusivity sums its couplings to the others by the heat flux, and we gave that sum's delta function a Gaussian's standard deviation of 1.1 meV, which is four spacings of the lower half of the modes. The modes have Bose–Einstein statistics, and the structure is frozen at every temperature. Anharmonicity, the long free paths of sound waves, any electrons' heat and a film's interfaces are left out.", "known_error": "It usually reads low, and it failed its check on films. For about 55 bulk oxide glasses at room temperature, it gave a median 0.8 of the measured value, and 0.65 to 1.1 for eight in ten. About a quarter of those were measured as diffusivities, which we multiplied by our own heat capacities. For 19 oxide and nitride films the median was 0.8 too, but that range was 0.5 to 1.6, and it predicted the changes between one laboratory's films no better than assuming none. In–Zn and In–Ga–Zn oxides read 0.45 to 0.75, and no oxide of Hf or Zr could be checked. Other temperatures are nearly unchecked, and the cold values can be much lower still, as Si₃N₄'s was at 100 K.", "cautions": ["Some of these results are doubtful; see the notes after them."], "at_300_k_w_per_m_k": 0.757, "along_x_y_and_z_at_300_k_w_per_m_k": [0.791, 0.778, 0.703], "by_temperature_w_per_m_k": {"100 K": 0.375, "150 K": 0.517, "200 K": 0.623, "250 K": 0.701, "300 K": 0.757, "400 K": 0.829, "500 K": 0.87, "600 K": 0.895}, "notes_on_the_results": {"cautions": ["In this cell, some interpolated modes away from Γ are imaginary, and are left out."]}}, "dielectric_response": {"method": "Perturbation theory in r²SCAN+rVV10 by our DFT code, on a shifted 2×2×2 mesh, with the ions' part from the harmonic modes at Γ. One soft mode can dominate that part in a cell.", "known_error": "These weren't themselves checked against measurements. In 356 oxide cells both constants were a median 2% above those of a method in VASP, whose static constant erred by about 25% against measured oxides. That one was 1.6 to 1.8 times too high for five of nine films with much La or Zr, and only 0.4 to 0.6 of the four highest measured constants, those of Nb₂O₅, SrTa₂O₆, LaLuO₃ and a bismuth borate.", "electronic_dielectric_constant": 4.06, "static_dielectric_constant": 17.3, "mean_born_charges_e": {"Hf": 4.97, "O": -2.38, "Si": 3.5, "Y": 3.81}}, "run_times": ["r²SCAN+rVV10 relaxation, perturbation theory with a field and Allen–Feldman sums in our DFT code (101 atoms): 922 s on 16 vCPUs (AMD EPYC)."]}